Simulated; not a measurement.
{"formula": "Y4Ni6Al23", "space_group": "C2/m", "property": "orbital make-up of the electronic states", "method": {"name": "r²SCAN, with Löwdin's projections of the states", "program": "our DFT code", "known_error": "In our tests on 61 crystals, our DFT code and VASP agreed within 0.05 eV on a centre and 1 point on a share nine times in ten, but another choice of orbitals often changes a share by 10 to 60% of itself, and typically moves a centre by 0.1 eV, or by 0.3 for an early metal's d and 0.7 for a metal's p."}, "notes": ["Our DFT code projects the states on free atoms' orbitals, made orthogonal by Löwdin's method, and our own script averages over energy, so counts and shares are approximate.", "A shell's centre is the mean energy of the middle 80% of its filled states, over all its element's atoms, and its marks are the means around their 10% and 90% points. Its count includes its share of the bonds, so a formally empty shell has one too.", "Energies are from the Fermi level, and states are counted down to −12 eV, or −17 for Y 4d and Al 3p. A shell may have gaps between its marks, so its centre is a mean and needn't be a level. Weight in a distant band can pull a mark far out, and the centre too.", "Densities of states are of both spins, and are converged to about 5%, except beside narrow peaks and in dips. Those at the Fermi level are averaged over about 0.1 eV, so beside a steep edge they take in its tail.", "The rest of the states lies in shells that aren't named, such as most elements' outer s, or in no orbital, as between the atoms. Most metals' empty p shells aren't projected on, so their neighbours' counts and shares take in part of that weight.", "The d shell of Y is wide enough to take in part of the neighbours' states, so its weight in the filled states and at the Fermi level can be too high."], "structure": {"cell": {"a": 15.768, "b": 4.051, "c": 18.181, "beta": 112.92}, "sites": [["Y", "4i", 0.2646, 0, 0.7181], ["Y", "4i", 0.4275, 0, 0.0936], ["Ni", "4i", 0.0074, 0, 0.6367], ["Ni", "4i", 0.2269, 0, 0.8988], ["Ni", "4i", 0.3109, 0, 0.4322], ["Al", "2a", 0, 0, 0], ["Al", "4i", 0.0807, 0, 0.1869], ["Al", "4i", 0.09, 0, 0.551], ["Al", "4i", 0.0907, 0, 0.7801], ["Al", "4i", 0.1448, 0, 0.3579], ["Al", "4i", 0.2017, 0, 0.0208], ["Al", "4i", 0.255, 0, 0.546], ["Al", "4i", 0.2753, 0, 0.1756], ["Al", "4i", 0.3769, 0, 0.9047], ["Al", "4i", 0.391, 0, 0.3376], ["Al", "4i", 0.4321, 0, 0.5599], ["Al", "4i", 0.4677, 0, 0.7179]], "relaxed_in": "r²SCAN", "starting_structure": "a calculated one from the Materials Project"}, "values": {"filled_shells": {"Y 4d": {"electrons_per_atom": 2.4, "centre_eV": -2.5, "lower_mark_eV": -6.1, "upper_mark_eV": -0.6}, "Ni 3d": {"electrons_per_atom": 8.9, "centre_eV": -2.79, "lower_mark_eV": -4.0, "upper_mark_eV": -1.7}, "Al 3p": {"electrons_per_atom": 2.2, "centre_eV": -3.85, "lower_mark_eV": -8.0, "upper_mark_eV": -1.0}}, "states_at_the_fermi_level_per_eV_per_atom": 0.25, "mean_states_per_eV_per_atom_in_ranges_from_the_fermi_level": {"−1.5 to 0 eV": 0.35, "−0.3 to 0 eV": 0.26, "0 to 0.3 eV": 0.26, "0 to 1.5 eV": 0.34}, "shares_at_the_fermi_level_percent": {"Al 3p": 48, "Y 4d": 20, "Ni 3d": 14, "the rest": 18}, "states_at_the_fermi_level_per_eV_per_atom_of_its_element": {"Y 4d": 0.42, "Ni 3d": 0.19, "Al 3p": 0.17}}, "ground_state": {"method": "r²SCAN", "program": "our DFT code", "energy_above_hull_meV_per_atom": 4, "magnetic_order": "none"}, "notes_on_the_results": {"notes": ["Within 1.5 eV of the Fermi level the density of states, per eV and atom and averaged over about 0.1 eV, is highest (0.66) at the lower end of that range. Within 1.5 eV of the Fermi level it is lowest (0.22) at −0.40 eV."]}, "run_times": {"this_property": ["Our DFT code, r²SCAN single point with density of states (33 atoms, 9×9×9 k-mesh, 17×17×17 k-mesh for the density of states): 12 min on 16 vCPUs (AMD EPYC)."]}}